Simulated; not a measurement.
{"formula": "C10H20N2O6", "space_group": "P2_1/c", "property": "refractive index and optical absorption", "method": {"name": "r²SCAN+rVV10 by independent particles, moved to HSE06's gap, without excitons, local fields, phonons or spin–orbit coupling", "program": "dft", "known_error": "In our tests on three crystals of molecules or rare-gas atoms the refractive index was 6 to 9% too high, partly because their relaxed cells are denser than the measured ones."}, "notes": ["The onsets rest on HSE06's gap, which is too narrow in such crystals, and leave out excitons, which lower a real edge and so take back much of that error, or reverse it. In our two tests, that gap lay 0.3 and 0.4 eV above the measured edge of absorption.", "Coordinates of k are in the reciprocal axes of the conventional cell.", "The remaining notes are on the crystal's structure and ground state.", "In a crystal of molecules, the gap in r²SCAN+rVV10 was typically 35 to 45% narrower than by G₀W₀ in our tests."], "caution": "Some of these results are doubtful; see the notes after them.", "values": {"refractive_index_at_long_wavelengths": 1.55, "electronic_permittivity": 2.39, "refractive_index_at_589_nm": 1.56, "refractive_index_at_589_nm_by_polarisation": {"along b": 1.53, "at 29° from a": 1.53, "at 41° from c": 1.61}, "birefringence_at_long_wavelengths": 0.072, "birefringence_at_589_nm": 0.078, "abbe_number": 65, "onset_of_direct_absorption_at_1_per_μm_eV": 6.21, "onset_above_band_gap_eV": 0.84, "onset_of_direct_absorption_at_10_per_μm_eV": 6.83, "direct_absorption_at_589_nm_per_μm": 0, "efficiency_of_an_ideal_solar_cell_0.5_μm_thick_by_direct_absorption_percent": 0.0}, "structure": {"cell": {"a": 9.621, "b": 6.396, "c": 10.632, "beta": 101.9}, "sites": [["C", "4e", 0.0497, 0.0826, 0.4777], ["C", "4e", 0.1869, 0.6218, 0.3988], ["C", "4e", 0.2899, 0.7162, 0.8683], ["C", "4e", 0.339, 0.1477, 0.8344], ["C", "4e", 0.4362, 0.5251, 0.3075], ["H", "4e", 0.0783, 0.6803, 0.3768], ["H", "4e", 0.1232, 0.1835, 0.8404], ["H", "4e", 0.1541, 0.0299, 0.7218], ["H", "4e", 0.2143, 0.5729, 0.4994], ["H", "4e", 0.2542, 0.6645, 0.768], ["H", "4e", 0.2939, 0.5815, 0.9317], ["H", "4e", 0.3366, 0.2251, 0.266], ["H", "4e", 0.3721, 0.2054, 0.9326], ["H", "4e", 0.4073, 0.5702, 0.2054], ["H", "4e", 0.454, 0.5293, 0.6716], ["O", "4e", 0.0123, 0.1434, 0.3626], ["O", "4e", 0.1573, 0.1414, 0.5565], ["O", "4e", 0.4305, 0.7025, 0.387], ["N", "4e", 0.1927, 0.0654, 0.8183]], "relaxed_in": "r²SCAN+rVV10", "starting_structure": "a measured one from the Crystallography Open Database"}, "ground_state": {"method": "r²SCAN+rVV10", "program": "dft", "energy_above_hull_meV_per_atom": 166, "magnetic_order": "none"}, "notes_on_the_results": {"notes": ["Every transition is moved up by 1.32 eV, which makes the least direct gap 5.38 eV, as in HSE06. That is also its band gap.", "The transition across r²SCAN+rVV10's least direct gap, at a point near k = (0.47, 0.37, 0.05), is forbidden or nearly so: its Kane energy 2|p|²/m is under 0.01 eV. The first transition at that point whose mean Kane energy is 1 eV or more lies 1.50 eV higher.", "Direct absorption that is under 1 per μm, but can still matter in a thick piece, begins at the least direct gap of 5.38 eV.", "Some polarisation reaches 1 per μm at 5.38 eV, but from 5.43 to 6.18 eV none does, and only at 6.76 eV do they all. The first polarisation lies at 14° from c and the last along b, 90° apart. In between, the strongest absorption falls back to 0.00 per μm, at 5.97 eV.", "Up to 12 eV, the mean ε₂, smoothed by 0.1 eV, has peaks of 2.4 at 6.9 eV, 0.52 at 8.1 eV, 1.5 at 9.6 eV and 1.4 at 10.4 eV.", "A weaker band lies below the main absorption, and the onset at 1 per μm may be either's."]}, "run_times": {"this_property": ["HSE06 single point with band energies (76 atoms, 12 k-points, bands at 7 k-points): 67 s on 16 vCPUs (Intel Xeon).", "r²SCAN+rVV10 single point with independent-particle optics (76 atoms, 32 k-points, 16-point k-mesh for the optics, 273 bands, k·p interpolation between the k-points): 69 s on 16 vCPUs (Intel Xeon).", "r²SCAN+rVV10 single point with independent-particle optics (76 atoms, 32 k-points, 1 k-point for the optics, 109 empty bands): 33 s on 16 vCPUs (Intel Xeon).", "Together these used 45 vCPU-minutes."]}}